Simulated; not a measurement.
{"formula": "NdAlGe", "space_group": "I4_1md", "property": "sound speeds, the Debye temperature, and rough estimates of the thermal conductivity", "method": {"name": "Christoffel's equation for sound, starting from the crystal as relaxed in vdW-DF3-opt2", "program": "VASP 6.6.1", "run_in": "vdW-DF3-opt2", "by_quantity": ["Debye temperature, longitudinal speed of sound, transverse speed of sound: vdW-DF3-opt2, from the elastic constants"], "in_general": "The elastic constants, from strained cells in the ground state's own method, give the speeds and the Debye temperature. Cahill's model gives the conductivity of a glass, and Slack's formula a rough one for the crystal, with no scattering calculated and the anharmonicity guessed from Poisson's ratio. In our test on 51 measured crystals, with r²SCAN's elastic constants, Slack's was typically off by a factor of 2.6, either way. The ground state's own program gives the stresses. Our own scripts fit the elastic constants to them, and apply the published formulas.", "caveats": ["Our PAW files hold the 4f electrons of Nd in the core, as those of a trivalent ion, so its 4f moments and levels are left out unless a method treats that shell by name."]}, "values": {"longitudinal_sound_speed_of_a_polycrystal_in_km/s": 5.04, "shear_sound_speed_of_a_polycrystal_in_km/s": 3.02, "Debye_mean_of_the_sound_speeds_in_km/s": 3.32, "highest_sound_speed_in_any_direction_in_km/s": 5.35, "lowest_sound_speed_in_any_direction_in_km/s": 2.53, "acoustic_impedance_of_a_polycrystal_in_MRayl": 30.9, "Debye_temperature_from_the_elastic_constants_in_K": 353, "least_lattice_thermal_conductivity_at_300_K_by_Cahill's_model_in_W/(m_K)": 0.72, "lattice_thermal_conductivity_at_300_K_by_Slack's_formula_in_W/(m_K)": null}, "structure": {"cell": {"a": 4.238, "c": 14.689}, "sites": [["Nd", "4a", 0, 0, 0], ["Al", "4a", 0, 0, 0.4156], ["Ge", "4a", 0, 0, 0.5814]], "relaxed_in": "vdW-DF3-opt2", "starting_structure": "a calculated one from the Materials Project"}, "notes_on_the_results": {"notes": ["Sound, from the elastic constants by VASP's vdW-DF3-opt2: in a polycrystal 5.04 km/s lengthwise and 3.02 in shear, from a bulk modulus of 81.4 GPa, a shear modulus of 55.9 GPa and a density of 6.14 g/cm³. Its acoustic impedance is 30.9 MRayl.", "The three waves' speeds in km/s are 4.57, 3.43 and 3.13 along a; 5.35, 3.13 and 3.13 along c. Over all directions they range from 2.53 to 5.35.", "Debye temperature: 353 K, from a mean speed of 3.32 km/s, which is over the single crystal's directions and weights the slowest waves most.", "Cahill's model gives 0.72 W/(m K) at 300 K for the conductivity that its lattice would have as a glass, which is roughly the least that it could have.", "In vdW-DF3-opt2 it is a metal, whose electrons carry and scatter heat, so Slack's estimate is left out."]}, "run_times": {"this_calculation": ["The learned potential PET-OMat, finite-difference Hessian to precondition DFT's relaxation, 4 runs (6 atoms): 6 to 7 s each on 4 vCPUs (Intel Xeon), summing to 27 s.", "VASP, vdW-DF3-opt2 relaxation in a fixed cell for the elastic constants, 4 runs (6 atoms, 16×16×16 k-mesh): from 8.1 min (2 steps) to 33 min (3 steps) on 16 vCPUs, summing to 86 min.", "Together these used 23 vCPU-hours."]}}